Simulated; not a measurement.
{"formula": "Nb6VCu", "space_group": "I4/mmm", "property": "relaxed structure and formation energy", "method": {"name": "r²SCAN", "program": "dft", "known_error": "On magnetic metals in our tests, it missed measured formation enthalpies by 0.08 eV per atom and volumes by 2% on average. Its competing phases and elements may have used any of our builds. Put on one zero, their energies agreed within 0.13 meV per atom in nine of ten, but about one magnetic run in fifty ended in another state."}, "notes": ["A learned potential took the relaxation's first steps, and DFT finished it. No distortion of lower symmetry was looked for, except any that an order of spins or orbitals brings, so the crystal may be unstable against one.", "The hull is built from a list of measured and predicted phases of these elements, in the same method. Most of those were relaxed by a learned potential and then loosely by DFT, which in a few left the potential's cell as it was.", "In our tests the cohesive energies of 22 transition metals missed by 0.4 eV per atom on average, and a compound carries its elements' errors in proportion.", "The states at the Fermi level are averaged over about 0.1 eV.", "A label such as Nb1 counts that element's sites, in the structure's order.", "The formation energy is relative to bcc Nb, bcc V and fcc Cu.", "Our list of phases has no other structure of this formula, so none was compared.", "r²SCAN can give a metal moments that are too large, or that the real one lacks, and can choose the wrong order."], "values": {"formation_energy_eV_per_atom": 0.084, "energy_above_hull_meV_per_atom": 99, "cohesive_energy_eV_per_atom": 5.81, "band_gap_eV": 0.0, "states_at_fermi_level_per_eV_per_atom": 0.87, "unenhanced_sommerfeld_coefficient_mJ_per_K2_per_mol_of_atoms": 2.04, "density_g_per_cm3": 8.28, "volume_Å3_per_atom": 16.84, "magnetic_order": "antiferromagnetic", "kind_of_order_is_decided_in_this_method": true, "net_moment_μB_per_formula_unit": 0.0, "dimensions_of_bonding": 3, "is_polar": false, "nearest_neighbours_Å": {"Nb–Cu": 2.77, "Nb–V": 2.77, "Nb–Nb": 2.79}, "neighbours": {"Nb1": "12 Nb (4 at 2.79, 4 at 2.87 and 4 at 3.28 Å), 1 V at 3.08 Å and 1 Cu at 3.21 Å", "Nb2": "2 V at 2.77 Å, 2 Cu at 2.77 Å and 10 Nb at 2.79 to 3.27 Å", "V": "10 Nb (8 at 2.77 and 2 at 3.08 Å)", "Cu": "10 Nb (8 at 2.77 and 2 at 3.21 Å)"}, "shortest_distances_of_other_pairs_Å": {"V–Cu": 3.27}, "lowest_mixture_of_other_formulas": [{"formula": "Nb", "share_of_atoms": 0.625}, {"formula": "NbCu2", "space_group": "P6/mmm", "share_of_atoms": 0.188, "formation_energy_eV_per_atom": -0.02, "structure_is_by_analogy": true}, {"formula": "NbV2", "space_group": "P6_3/mmc", "share_of_atoms": 0.188, "formation_energy_eV_per_atom": -0.063, "structure_is_by_analogy": true}], "energy_above_that_mixture_meV_per_atom": 99}, "structure": {"cell": {"a": 4.628, "c": 12.581}, "sites": [["Nb", "4e", 0, 0, 0.2446], ["Nb", "8g", 0, 0.5, 0.1205], ["V", "2a", 0, 0, 0], ["Cu", "2b", 0, 0, 0.5]], "relaxed_in": "r²SCAN", "before_relaxation": {"source": "a calculated one from the Alexandria database", "space_group": "I4/mmm", "cell": {"a": 4.626, "c": 12.782}, "sites": [["Nb", "4e", 0, 0, 0.2438], ["Nb", "8g", 0, 0.5, 0.1203], ["V", "2a", 0, 0, 0], ["Cu", "2b", 0, 0, 0.5]]}}, "run_times": {"relaxation_and_ground_state": ["The learned potential PET-OMat, first guess at the structure, which DFT may not use (8 atoms): 8 s on 4 vCPUs (Intel Xeon).", "r²SCAN single point, 7 runs: from 6 s (8 atoms, 75 k-points, spin-polarised) to 28 s (8 atoms, 800 k-points, spin-polarised) on 4 vCPUs (AMD EPYC), summing to 90 s.", "r²SCAN single point, 4 runs (16 atoms, spin-polarised): from 8 s to 28 s (both of those: 128 k-points, light settings) on 16 vCPUs (AMD EPYC), summing to 74 s.", "r²SCAN relaxation, 2 runs (spin-polarised): 10 s (8 atoms, 256 k-points, 5 steps) and 12 s (16 atoms, 128 k-points, 4 steps) on 16 vCPUs (AMD EPYC).", "r²SCAN single point with band energies (16 atoms, 400 k-points, bands at 166 k-points, spin-polarised): 85 s on 16 vCPUs (Intel Xeon).", "Together these used 55 vCPU-minutes."]}}